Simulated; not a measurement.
{"formula": "RbAg2HfF8", "space_group": "C2/m", "property": "band gap", "method": {"name": "HSE06, without phonons or spin–orbit coupling, but for the values that name the coupling", "program": "dft", "known_error": "We have no test on such magnets, and in our tests on 44 magnetic insulators of 3d metals HSE06 missed the measured gap by 0.7 eV on average."}, "notes": ["That is with the moments along c, and is only an estimate, since a magnet's band edges may be other states in the two methods.", "Coordinates of k are in the reciprocal axes of the conventional cell.", "The remaining notes are on the crystal's structure and ground state.", "r²SCAN can choose the wrong magnetic order, or give one to a crystal that really has none."], "caution": "The crystal's structure or ground state is in some doubt; see the notes after the results.", "values": {"band_gap_eV": 0.95, "gap_type": "direct", "valence_top_at": "zone-boundary point k = (1, 0, 0)", "conduction_bottom_at": "zone-boundary point k = (1, 0, 0)", "least_direct_gap_eV": 0.95, "band_gap_with_spin_orbit_eV": 0.94, "sizes_of_the_largest_moments_within_atomic_spheres_μB": {"Ag": 0.3, "F": 0.15}}, "structure": {"cell": {"a": 8.007, "b": 7.141, "c": 7.928, "beta": 102.74}, "sites": [["Rb", "2a", 0, 0, 0], ["Ag", "4i", 0.4587, 0, 0.771], ["Hf", "2c", 0, 0, 0.5], ["F", "4i", 0.2566, 0, 0.5307], ["F", "4i", 0.3399, 0, 0.0036], ["F", "8j", 0.0217, 0.193, 0.6861]], "relaxed_in": "r²SCAN", "starting_structure": "a calculated one from the Alexandria database"}, "ground_state": {"method": "r²SCAN", "program": "dft", "energy_above_hull_meV_per_atom": 92, "band_gap_eV": 0.35, "band_gap_with_spin_orbit_eV": 0.34, "magnetic_order": "ferromagnetic", "kind_of_order_is_decided_in_this_method": false}, "notes_on_the_results": {"notes": ["Both edges belong to the minority spin.", "The gap with spin–orbit coupling is HSE06's, less the 0.01 eV that the coupling takes from the gap in r²SCAN on this structure.", "The remaining notes are on the crystal's structure and ground state.", "The magnetic order is undecided, since the lowest states are too close to rank with confidence."]}, "run_times": {"this_property": ["HSE06 single point with band energies, 2 runs (12 atoms, 45 k-points, bands at 8 k-points, spin-polarised): 51 to 78 s each on 16 vCPUs (Intel Xeon).", "PBEsol+U single point, 2 runs (12 atoms, 12 k-points, spin-polarised): 6 to 9 s each on 4 vCPUs (Intel Xeon).", "PBEsol+U search for the lowest filling of the orbitals (12 atoms, 12 k-points, spin-polarised, light settings): 34 s on 4 vCPUs (Intel Xeon).", "Together these used 38 vCPU-minutes."]}}